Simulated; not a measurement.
{"formula": "Co3Ni7", "space_group": "Amm2", "property": "orbital make-up of the electronic states", "method": {"name": "r²SCAN, with Löwdin's projections of the states", "program": "our DFT code", "known_error": "In our tests on 61 crystals, our DFT code and VASP agreed within 0.05 eV on a centre and 1 point on a share nine times in ten, but another choice of orbitals often changes a share by 10 to 60% of itself, and typically moves a centre by 0.1 eV, or by 0.3 for an early metal's d and 0.7 for a metal's p."}, "notes": ["Our DFT code projects the states on free atoms' orbitals, made orthogonal by Löwdin's method, and our own script averages over energy, so counts and shares are approximate.", "A shell's centre is the mean energy of the middle 80% of its filled states, over all its element's atoms, and its marks are the means around their 10% and 90% points. Its count includes its share of the bonds, so a formally empty shell has one too.", "Energies are from the Fermi level, and states are counted down to −12 eV. A shell may have gaps between its marks, so its centre is a mean and needn't be a level. Weight in a distant band can pull a mark far out, and the centre too.", "Densities of states are of both spins, and are converged to about 5%, except beside narrow peaks and in dips. Those at the Fermi level are averaged over about 0.1 eV, so beside a steep edge they take in its tail.", "The rest of the states lies in shells that aren't named, such as most elements' outer s, or in no orbital, as between the atoms. Most metals' empty p shells aren't projected on, so their neighbours' counts and shares take in part of that weight.", "The remaining notes are on the crystal's structure and ground state.", "r²SCAN puts the magnetic metals Cr, Fe and Co too low in energy beside many of their compounds, so one that has been made can seem unstable, most of all where that element is among its competing phases.", "r²SCAN can give a metal moments that are too large, or that the real one lacks, and can choose the wrong order."], "structure": {"cell": {"a": 3.519, "b": 3.522, "c": 17.101}, "sites": [["Co", "2a", 0, 0, 0], ["Co", "2a", 0, 0, 0.4012], ["Co", "2b", 0.5, 0, 0.0978], ["Ni", "2a", 0, 0, 0.1988], ["Ni", "2a", 0, 0, 0.5999], ["Ni", "2a", 0, 0, 0.7998], ["Ni", "2b", 0.5, 0, 0.3012], ["Ni", "2b", 0.5, 0, 0.4995], ["Ni", "2b", 0.5, 0, 0.6989], ["Ni", "2b", 0.5, 0, 0.8996]], "relaxed_in": "r²SCAN", "starting_structure": "a calculated one from the Alexandria database"}, "values": {"filled_shells": {"Co 3d": {"electrons_per_atom": 7.7, "centre_eV": -3.08, "lower_mark_eV": -5.1, "upper_mark_eV": -1.0}, "Ni 3d": {"electrons_per_atom": 8.8, "centre_eV": -2.43, "lower_mark_eV": -4.5, "upper_mark_eV": -0.9}}, "states_at_the_fermi_level_per_eV_per_atom": 0.84, "mean_states_per_eV_per_atom_in_ranges_from_the_fermi_level": {"−1.5 to 0 eV": 1.46, "−0.3 to 0 eV": 0.81, "0 to 0.3 eV": 0.99, "0 to 1.5 eV": 0.86}, "shares_at_the_fermi_level_percent": {"Ni 3d": 62, "Co 3d": 28, "the rest": 11}, "states_at_the_fermi_level_per_eV_per_atom_of_its_element": {"Co 3d": 0.78, "Ni 3d": 0.74}}, "ground_state": {"method": "r²SCAN", "program": "our DFT code", "energy_above_hull_meV_per_atom": 11, "magnetic_order": "ferromagnetic"}, "notes_on_the_results": {"notes": ["Within 1.5 eV of the Fermi level the density of states, per eV and atom and averaged over about 0.1 eV, is highest (2.94) at −1.35 eV. Within 1.5 eV of the Fermi level it is lowest (0.32) at +1.35 eV."]}, "run_times": {"this_property": ["Our DFT code, r²SCAN single point with density of states (10 atoms, 10×10×10 k-mesh, 19×19×19 k-mesh for the density of states, spin-polarised): 4.9 min on 16 vCPUs (AMD EPYC)."]}}